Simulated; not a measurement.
{"material": "amorphous SiO₂/largely crystalline HfO₂ with an oxide layer of 75% Ta and 25% Mg", "family": "dipole layers between amorphous silica and largely crystalline hafnia", "design": {"dopant": "Mg", "codopant": "Ta", "share": 75}, "added_cations_1e14_per_cm2": {"Mg": 1.81, "Ta": 5.44}, "method": "Learned potentials made this structure. NEP89 quenched the two films, and PET-MAD relaxed them, and then, with every mass set to 25 u, melted the middle of the stack at 5000 K, held it at 3200 K for 4.5 ps, cooled it to 1400 K in 9 ps and then to 100 K, and relaxed it. r²SCAN at 500 eV (PAW, Γ point, dipole correction) then relaxed it for up to 12 steps, towards 0.12 eV/Å. Atoms tagged 0 stayed where the potentials put them, and those tagged 2 moved as one body. The undoped stacks' and crystalline oxides' values were calculated beforehand in the DFT code, with the same PAW files. A threshold shift is the vacuum step of a blank, which is the same stack with a layer of HfO₂, less this stack's.", "check_against_measurements": "This method missed its check: for six elements, differences between mean shifts were 0.32 V off, where 0.25 was allowed and predicting no change gives 0.44. That supports a large change's direction, and not its size. The other quantities are unchecked.", "limits": "There is no silicon channel, gate metal or fixed charge, and the layer was put at the interface by hand. The potentials have no explicit long-range electrostatics. PET-MAD's energies favour large dipoles more than r²SCAN's do, so it probably exaggerates differences between layers. The slab's free faces can set its gap. The melt's height is fixed by an assumed volume for each oxide, which the added thickness mostly repeats.", "note": "This is one small glass. Its step scatters from glass to glass by 0.6 to 1.2 V, depending on the layer, so only the mean of many is a prediction. A state's shares are as the DFT code divides it among the atoms, and another division would give other shares.", "zero_of_the_shifts": "The blank only adds HfO₂ to HfO₂, which should shift nothing, yet its vacuum step lies 0.26 ± 0.05 V from that of the stack with no layer, for an unknown cause. So the zero of these shifts is unsure by about that much, and those from the blank were mostly more negative than the measured ones. This layer's mean shift is negative from the blank and positive from the stack with no layer, so the calculation doesn't show which way it moves a threshold.", "threshold_shift_of_all_cells_V": {"mean": -0.148, "standard_error": 0.067, "cells": 127, "mean_from_the_stack_with_no_layer": 0.116}, "r2SCAN": {"vacuum_step_hafnia_less_silica_eV": -0.436, "slab_gap_eV": 4.199, "highest_filled_state_shares": {"Si": 0.02, "O": 0.95, "Hf": 0.01, "Ta": 0.01, "Mg": 0.01}, "lowest_empty_state_shares": {"Si": 0.01, "O": 0.34, "Hf": 0.04, "Ta": 0.61, "Mg": 0.0}, "threshold_shift_V": 0.039, "largest_force_left_eV_per_angstrom": 0.08, "dopants": {"Mg": {"effective_coordination_number": 4.05, "oxygen_bond_angstrom": 2.034, "share_of_its_oxygens_on_Si": 0.5, "share_of_its_oxygens_on_Hf": 0.38}, "Ta": {"effective_coordination_number": 4.98, "oxygen_bond_angstrom": 1.935, "share_of_its_oxygens_on_Si": 0.32, "share_of_its_oxygens_on_Hf": 0.68}}, "Si_O_Si_bridges": 40, "oxygens_on_one_Si": 16, "O_O_bonds": 0}, "structure_from_the_learned_potentials": {"cell_angstrom": [10.5, 10.5, 30.0], "elements": "Si O O Si Si Si Si O O Si Si O Si O O O O O O Si O O Si O O O O Si O Si O Si O O O O O O Si O O O Si O Si O Si Si O Si O Si Si O O Si O O O O O O O Si O Si O O O O O O O O O O Hf O O O O O O Hf Hf O Hf Hf Hf Hf O Hf O O Hf Hf Hf O O O O O O Hf Hf O O O O O O O Hf O O Hf O O O O O Hf O Hf O O O O O O O Hf O Hf O Hf Hf O O O Hf O Hf Hf O Ta O Mg O O Ta Mg O O O Ta O O O O O O Ta Ta O Ta O O O", "tags": "1110011111001010100011011001101010001010101110000111001010011011011101011112112112111111121112112111212211211121221112212111221212211211211122111111111111111111111111111", "positions_angstrom": [[2.459, 1.329, 11.376], [4.118, 4.533, 10.526], [6.221, 7.332, 14.18], [3.596, 3.694, 6.466], [5.059, 10.08, 8.286], [8.753, 4.153, 11.749], [1.456, 7.384, 11.328], [0.27, 8.302, 10.721], [2.591, 1.29, 15.615], [3.97, 9.292, 11.145], [6.963, 6.134, 8.053], [6.933, 4.547, 8.344], [10.455, 9.903, 10.84], [4.485, 0.013, 5.075], [6.091, 5.971, 11.556], [4.47, 0.942, 7.59], [5.268, 0.789, 16.73], [0.477, 1.61, 7.733], [4.698, 9.013, 7.138], [1.615, 8.083, 6.925], [3.779, 6.195, 12.628], [10.133, 5.717, 9.193], [4.222, 6.594, 6.419], [10.324, 3.852, 11.21], [7.895, 3.51, 10.55], [10.227, 4.294, 7.075], [6.672, 10.283, 8.452], [8.396, 9.091, 12.828], [5.199, 3.943, 12.877], [5.058, 1.201, 6.072], [3.831, 2.886, 17.971], [3.952, 9.093, 5.674], [9.776, 10.388, 9.473], [4.401, 7.62, 5.138], [2.312, 8.982, 5.715], [0.42, 6.954, 6.852], [2.743, 8.263, 10.98], [8.428, 6.353, 7.351], [4.193, 3.242, 9.544], [5.656, 6.439, 7.161], [3.544, 0.188, 11.909], [4.059, 3.789, 8.013], [5.044, 2.394, 16.973], [3.146, 2.138, 10.153], [7.122, 3.208, 9.211], [4.502, 2.638, 5.622], [7.608, 0.792, 7.553], [0.862, 3.185, 7.55], [8.03, 2.126, 8.425], [7.404, 6.725, 11.039], [1.228, 0.403, 10.907], [0.604, 4.75, 10.065], [9.959, 5.845, 7.591], [2.048, 3.235, 6.45], [7.824, 8.138, 11.662], [10.395, 0.1, 7.986], [7.1, 6.948, 9.452], [1.39, 3.783, 8.976], [3.802, 5.15, 5.817], [4.412, 9.714, 9.675], [5.029, 8.512, 12.025], [8.996, 0.065, 7.124], [1.226, 7.292, 12.957], [4.756, 5.149, 11.876], [0.916, 9.347, 7.726], [1.346, 1.781, 16.437], [5.676, 2.584, 9.61], [9.535, 10.062, 12.156], [6.688, 1.162, 6.237], [1.539, 5.853, 10.81], [2.917, 7.122, 7.333], [7.981, 3.4, 13.007], [3.548, 7.978, 21.264], [1.988, 3.405, 20.124], [9.487, 10.146, 20.284], [7.027, 0.347, 24.925], [6.028, 6.448, 16.058], [8.335, 0.828, 18.22], [8.957, 6.123, 23.284], [0.783, 5.828, 19.989], [7.131, 1.923, 20.256], [10.221, 4.083, 22.543], [6.054, 9.736, 18.978], [8.228, 2.992, 18.812], [3.201, 4.724, 16.322], [6.312, 3.035, 17.802], [3.088, 1.638, 19.517], [5.347, 7.517, 20.429], [0.487, 2.421, 21.534], [5.555, 5.923, 23.794], [9.05, 7.03, 20.894], [5.854, 2.305, 21.91], [4.89, 5.353, 17.33], [3.868, 9.514, 23.752], [7.534, 10.485, 20.104], [0.094, 6.011, 21.952], [7.894, 7.701, 22.578], [4.226, 0.744, 20.904], [4.195, 9.475, 14.322], [4.098, 7.952, 18.727], [6.939, 4.924, 24.768], [1.489, 3.405, 16.839], [0.659, 7.624, 23.048], [5.787, 9.966, 23.734], [2.231, 7.23, 19.324], [6.94, 8.658, 21.016], [7.701, 2.79, 22.835], [6.211, 6.409, 21.944], [7.33, 4.56, 19.751], [4.08, 5.666, 20.195], [2.279, 2.586, 22.669], [2.192, 5.599, 17.873], [3.031, 0.658, 22.497], [6.353, 7.994, 23.904], [1.952, 4.812, 14.658], [8.424, 6.566, 18.971], [4.642, 3.132, 20.416], [6.673, 0.379, 22.117], [4.913, 4.21, 22.771], [1.595, 8.378, 17.895], [3.801, 6.654, 24.296], [3.267, 4.285, 21.636], [7.869, 6.976, 16.706], [0.324, 9.693, 18.592], [8.836, 9.38, 23.196], [10.18, 0.915, 22.64], [9.32, 8.256, 18.223], [9.192, 2.51, 24.874], [0.066, 1.731, 15.333], [2.128, 5.749, 22.262], [4.748, 1.4, 23.321], [0.729, 4.29, 18.614], [9.078, 2.859, 17.012], [8.469, 1.039, 23.755], [0.974, 8.544, 20.318], [0.044, 9.438, 21.94], [8.594, 4.166, 23.969], [9.994, 2.943, 19.845], [1.601, 0.845, 20.727], [6.4, 6.662, 18.935], [2.751, 7.782, 23.052], [1.746, 9.713, 22.8], [6.102, 10.369, 14.897], [5.455, 4.576, 19.088], [8.611, 5.76, 11.569], [8.906, 1.123, 16.356], [6.7, 4.751, 15.162], [3.438, 0.931, 13.93], [3.976, 6.478, 15.279], [9.058, 8.294, 14.118], [9.107, 8.334, 16.091], [0.773, 3.038, 13.838], [0.019, 6.923, 15.777], [5.479, 8.603, 16.345], [4.662, 3.268, 15.653], [4.698, 9.503, 17.798], [7.206, 10.011, 13.342], [3.264, 0.09, 18.316], [7.803, 9.797, 15.992], [10.069, 4.711, 13.637], [7.466, 1.703, 15.231], [9.395, 5.012, 18.262], [4.508, 7.664, 13.718], [0.619, 6.052, 14.251], [0.951, 1.145, 17.908], [6.416, 3.206, 14.126], [2.133, 2.112, 12.748], [10.166, 9.914, 16.539], [5.351, 1.506, 13.951]]}, "structure_after_r2SCAN": {"cell_angstrom": [10.5, 10.5, 30.0], "elements": "Si O O Si Si Si Si O O Si Si O Si O O O O O O Si O O Si O O O O Si O Si O Si O O O O O O Si O O O Si O Si O Si Si O Si O Si Si O O Si O O O O O O O Si O Si O O O O O O O O O O Hf O O O O O O Hf Hf O Hf Hf Hf Hf O Hf O O Hf Hf Hf O O O O O O Hf Hf O O O O O O O Hf O O Hf O O O O O Hf O Hf O O O O O O O Hf O Hf O Hf Hf O O O Hf O Hf Hf O Ta O Mg O O Ta Mg O O O Ta O O O O O O Ta Ta O Ta O O O", "tags": "1110011111001010100011011001101010001010101110000111001010011011011101011112112112111111121112112111212211211121221112212111221212211211211122111111111111111111111111111", "positions_angstrom": [[2.602, 1.369, 11.43], [4.292, 4.59, 10.585], [6.579, 7.527, 14.144], [3.596, 3.694, 6.466], [5.059, 10.08, 8.286], [8.871, 4.179, 11.661], [1.607, 7.404, 11.341], [0.456, 8.351, 10.712], [3.078, 1.576, 15.673], [4.108, 9.324, 11.176], [6.963, 6.134, 8.053], [6.933, 4.547, 8.344], [10.615, 9.944, 10.847], [4.485, 0.013, 5.075], [6.252, 6.069, 11.617], [4.47, 0.942, 7.59], [5.84, 1.02, 16.888], [0.477, 1.61, 7.733], [4.698, 9.013, 7.138], [1.615, 8.083, 6.925], [4.006, 6.256, 12.744], [10.181, 5.753, 9.187], [4.222, 6.594, 6.419], [10.437, 3.913, 11.2], [7.954, 3.532, 10.529], [10.227, 4.294, 7.075], [6.672, 10.283, 8.452], [8.618, 9.123, 12.867], [5.465, 4.011, 12.932], [5.058, 1.201, 6.072], [4.415, 3.144, 18.08], [3.952, 9.093, 5.674], [9.866, 10.418, 9.508], [4.401, 7.62, 5.138], [2.312, 8.982, 5.715], [0.42, 6.954, 6.852], [2.925, 8.252, 11.052], [8.428, 6.353, 7.351], [4.259, 3.308, 9.57], [5.656, 6.439, 7.161], [3.699, 0.226, 11.941], [4.059, 3.789, 8.013], [5.661, 2.626, 17.132], [3.214, 2.226, 10.203], [7.148, 3.215, 9.21], [4.502, 2.638, 5.622], [7.608, 0.792, 7.553], [0.862, 3.185, 7.55], [8.03, 2.126, 8.425], [7.556, 6.787, 11.035], [1.378, 0.455, 10.925], [0.684, 4.81, 10.045], [9.959, 5.845, 7.591], [2.048, 3.235, 6.45], [8.042, 8.176, 11.682], [10.395, 0.1, 7.986], [7.156, 6.96, 9.455], [1.39, 3.783, 8.976], [3.802, 5.15, 5.817], [4.419, 9.745, 9.676], [5.241, 8.598, 12.009], [8.996, 0.065, 7.124], [1.413, 7.288, 12.959], [4.946, 5.206, 11.948], [0.916, 9.347, 7.726], [1.856, 1.973, 16.586], [5.712, 2.59, 9.611], [9.748, 10.096, 12.191], [6.688, 1.162, 6.237], [1.666, 5.897, 10.746], [2.917, 7.122, 7.333], [8.284, 3.468, 12.998], [4.264, 8.312, 21.422], [2.678, 3.7, 20.294], [10.144, 10.416, 20.4], [7.752, 0.663, 25.067], [6.556, 6.615, 15.993], [8.92, 1.025, 18.309], [9.682, 6.439, 23.427], [1.457, 6.128, 20.142], [7.834, 2.198, 20.391], [10.946, 4.399, 22.686], [6.703, 9.922, 19.113], [8.891, 3.226, 18.906], [3.767, 4.892, 16.467], [6.9, 3.257, 17.989], [3.801, 1.924, 19.697], [6.038, 7.847, 20.58], [1.194, 2.74, 21.681], [6.28, 6.239, 23.936], [9.719, 7.262, 21.014], [6.574, 2.624, 22.043], [5.528, 5.586, 17.401], [4.593, 9.831, 23.895], [8.19, 10.749, 20.234], [0.809, 6.328, 22.113], [8.619, 8.017, 22.721], [4.981, 1.061, 21.055], [4.531, 9.575, 14.369], [4.737, 8.199, 18.865], [7.665, 5.241, 24.91], [2.023, 3.569, 17.079], [1.385, 7.94, 23.191], [6.512, 10.282, 23.876], [2.883, 7.509, 19.424], [7.647, 8.966, 21.179], [8.426, 3.106, 22.977], [6.914, 6.733, 22.086], [8.013, 4.81, 19.828], [4.756, 5.967, 20.343], [3.004, 2.902, 22.812], [2.854, 5.83, 18.006], [3.757, 0.974, 22.639], [7.078, 8.31, 24.047], [2.441, 4.918, 14.859], [9.052, 6.75, 19.131], [5.341, 3.444, 20.542], [7.398, 0.695, 22.259], [5.638, 4.526, 22.913], [2.19, 8.585, 17.968], [4.526, 6.971, 24.439], [3.983, 4.594, 21.793], [8.318, 7.168, 16.775], [0.848, 9.85, 18.635], [9.561, 9.697, 23.338], [10.905, 1.231, 22.782], [9.845, 8.434, 18.289], [9.917, 2.826, 25.016], [0.554, 1.914, 15.502], [2.853, 6.065, 22.404], [5.473, 1.717, 23.463], [1.399, 4.573, 18.813], [9.455, 3.082, 17.01], [9.194, 1.355, 23.897], [1.657, 8.85, 20.417], [0.778, 9.767, 22.063], [9.319, 4.482, 24.112], [10.68, 3.173, 19.95], [2.34, 1.164, 20.921], [7.043, 6.906, 19.137], [3.476, 8.098, 23.194], [2.471, 10.029, 22.943], [6.492, 10.526, 14.982], [6.112, 4.904, 19.198], [8.75, 5.787, 11.526], [9.343, 1.312, 16.42], [7.142, 4.956, 15.059], [3.775, 1.01, 13.966], [4.447, 6.617, 15.367], [9.314, 8.398, 14.179], [9.548, 8.516, 16.129], [1.191, 3.143, 14.015], [0.461, 7.144, 15.832], [5.945, 8.857, 16.401], [5.272, 3.447, 15.782], [5.315, 9.752, 17.938], [7.447, 10.076, 13.371], [3.914, 0.354, 18.528], [8.258, 10.021, 16.035], [10.504, 4.778, 13.872], [7.869, 1.885, 15.263], [10.07, 5.229, 18.374], [4.835, 7.787, 13.748], [1.071, 6.112, 14.4], [1.485, 1.231, 17.99], [6.751, 3.322, 14.17], [2.358, 2.15, 12.814], [10.619, 10.08, 16.578], [5.677, 1.62, 14.035]]}, "run_times": ["melt and quench of 2 cells with the learned potential PET-MAD, 64 runs (169 atoms): 2,224 to 4,476 s each on 4 vCPUs (AMD EPYC, Intel Xeon).", "r²SCAN relaxation, 128 runs (169 atoms): 119 to 1,225 s each on 16 vCPUs (AMD EPYC, Intel Xeon).", "HSE06 single point, 4 runs (169 atoms): 440 to 830 s each on 16 vCPUs (AMD EPYC, Intel Xeon)."]}